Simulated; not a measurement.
{"formula": "Ga2BiP", "space_group": "I-42d", "property": "electric field gradients and quadrupole couplings", "method": {"name": "r²SCAN+rVV10", "program": "dft", "known_error": "In our tests on 74 crystals, 83 quadrupole couplings of various elements lay typically 10% from the measured ones, and within 25% four times in five, though small ones can be far off."}, "notes": ["The gradients are for atoms at rest. Vzz is the tensor's principal value of largest size. A coupling is the size of eQVzz/h, for the isotope's tabulated quadrupole moment Q (Stone, IAEA, INDC(NDS)-0833, 2021, and for Bi arXiv:2503.19488). The gradients are calculated with harder PAW data than usual, which can change the gradients at elements other than Bi by about a tenth.", "Spin–orbit coupling is left out, which can move the gradients at and beside Bi. In our tests it moved some heavy elements' by next to nothing, and Bi's in Bi₂Se₃ by over half.", "The remaining notes are on the crystal's structure and ground state.", "Without spin–orbit coupling, the gap in r²SCAN+rVV10 of a compound of Pb, Bi or Po can be far wider than the real one, as it is in PbTe and Bi₂Te₃.", "With spin–orbit coupling a gap in r²SCAN+rVV10 is usually too narrow, so it needn't be nearer the real one than the gap without."], "values": {"sites": {"Ga": {"Vzz_1e21_V_per_m2": -2.97, "asymmetry": 0.7, "isotope": "69Ga", "quadrupole_coupling_size_MHz": 12.3, "highest_NQR_line_MHz": 6.64}, "Bi": {"Vzz_1e21_V_per_m2": -1.89, "asymmetry": 0.0, "Vzz_axis": "along c", "isotope": "209Bi", "quadrupole_coupling_size_MHz": 19.2, "highest_NQR_line_MHz": 3.21}, "P": {"Vzz_1e21_V_per_m2": 0.73, "asymmetry": 0.0}}}, "structure": {"cell": {"a": 5.877, "c": 11.577}, "sites": [["Ga", "8d", 0.298, 0.25, 0.125], ["Bi", "4a", 0, 0, 0], ["P", "4b", 0, 0, 0.5]], "relaxed_in": "r²SCAN+rVV10", "starting_structure": "a calculated one from the Alexandria database"}, "ground_state": {"method": "r²SCAN+rVV10", "program": "dft", "energy_above_hull_meV_per_atom": 57, "magnetic_order": "none"}, "notes_on_the_results": {"notes": ["By Löwdin's projections, Bi's p orbital along the axis of Vzz holds 1.10 electrons, and the two across it 1.09 each on average. These counts move charge from anions to cations, so they compare only between sites with like neighbours, and to about 0.03 electron. In our tests an imbalance of under 0.2 electron followed the gradient poorly."]}, "run_times": {"this_property": ["r²SCAN+rVV10 single point with electric field gradients (8 atoms, 200 k-points, 800 eV cutoff): 91 s on 4 vCPUs (AMD EPYC).", "r²SCAN+rVV10 single point (8 atoms, 200 k-points): 22 s on 4 vCPUs (AMD EPYC).", "Together these used 7.5 vCPU-minutes."]}}